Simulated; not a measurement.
{"formula": "C4H4ILiO5", "space_group": "P2_1/c", "property": "relaxed structure and formation energy", "method": {"name": "r²SCAN+rVV10", "program": "dft", "known_error": "On molecular and organic crystals with hydrogen in our tests, none with a Hubbard U, it put 14 formation energies 0.1 eV per atom below their measured enthalpies, and made volumes 5% too small, on average. Its competing phases and elements may have used any of our builds. Put on one zero, their energies agreed within 0.13 meV per atom in nine of ten, but about one magnetic run in fifty ended in another state."}, "notes": ["The values with spin–orbit coupling rest on a further run, with no atom moved. All the others leave it out.", "The hull is built from a list of measured and predicted phases of these elements, in the same method. Most of those were relaxed by a learned potential and then loosely by DFT, which in a few left the potential's cell as it was.", "The formation energy leaves out zero-point energy, which matters with so much hydrogen.", "An organic compound can lie far above the hull and still keep, since its bonds change only over high barriers.", "The groups are judged by their atoms' distances, and leave out bonds to metals.", "A label such as H1 counts that element's sites, in the structure's order.", "Our list of phases has no other structure of this formula, so none was compared.", "The gap in r²SCAN+rVV10 is typically 20 to 30% too narrow, by our tests.", "With spin–orbit coupling a gap in r²SCAN+rVV10 is usually too narrow, so it needn't be nearer the real one than the gap without."], "caution": "Some of these results are doubtful; see the notes after them.", "values": {"formation_energy_eV_per_atom": -0.875, "energy_above_hull_meV_per_atom": 177, "cohesive_energy_eV_per_atom": 4.71, "band_gap_eV": 2.74, "gap_is_direct": false, "least_direct_gap_eV": 2.83, "density_g_per_cm3": 2.44, "volume_Å3_per_atom": 12.08, "magnetic_order": "none", "formation_energy_with_spin_orbit_eV_per_atom": -0.874, "band_gap_with_spin_orbit_eV": 2.59, "least_direct_gap_with_spin_orbit_eV": 2.7, "covalent_groups_of_non_metals_per_formula_unit": {"C4H2IO4": 1, "H2O": 1}, "dimensions_of_bonding": 2, "is_polar": false, "nearest_neighbours_Å": {"H–O": 0.97, "H–C": 1.08, "C–O": 1.22, "C–C": 1.34, "Li–O": 1.88, "C–I": 2.09}, "neighbours": {"Li": "4 O at 1.88 to 1.97 Å [LiO₄ tetrahedron, angles 89 to 119°]", "H1": "1 C at 1.08 Å", "H2": "1 O at 1.01 Å, facing 1 O at 1.61 Å (O–H···O 169°)", "H3": "1 O at 0.97 Å, facing 1 O at 1.86 Å (O–H···O 158°)", "H4": "1 O at 0.97 Å, facing 1 O at 2.23 Å (O–H···O 144°)", "C1": "1 H at 1.08 Å and 2 C at 1.34 and 1.47 Å (C–C–C 127°)", "C2 and C3": "2 O at 1.22 to 1.32 Å (124 to 125° apart) and 1 C at 1.47 to 1.51 Å", "C4": "2 C at 1.34 and 1.51 Å (119° apart) and 1 I at 2.09 Å", "O1": "1 C at 1.25 Å and 2 Li at 1.93 and 1.97 Å", "O2": "1 C at 1.22 Å and 1 Li at 1.88 Å", "O3": "1 H at 1.01 Å and 1 C at 1.32 Å", "O4": "1 C at 1.26 Å", "O5": "2 H at 0.97 Å (105° apart) and 1 Li at 1.91 Å", "I": "1 C at 2.09 Å"}, "shortest_distances_of_other_pairs_Å": {"Li–Li": 2.78}, "lowest_mixture_of_other_formulas": [{"formula": "LiI·2H2O", "space_group": "P-1", "share_of_atoms": 0.533, "formation_energy_eV_per_atom": -1.195, "structure_is_by_analogy": true}, {"formula": "CO2", "space_group": "Pa-3", "share_of_atoms": 0.3, "formation_energy_eV_per_atom": -1.384, "structure_is_from": "the Materials Project"}, {"formula": "C", "share_of_atoms": 0.167}], "energy_above_that_mixture_meV_per_atom": 177}, "measured": ["Measured at 295 K: a = 7.565 Å, b = 6.783 Å, c = 15.775 Å and β = 106.00° (Billetter et al., Acta Crystallographica E, 2005; COD 2206700). The relaxed volume is 6.8% smaller. In the measured cell, the relaxed fractional coordinates put every atom but H within 0.17 Å of its measured place, and every H within 0.36 Å. A measured place of H is often rough, above all where it was found with X-rays, which hardly see H and put it too near the atom that it is bonded to.", "Measured: volume 12.97 Å³/atom (295 K, diffraction)."], "structure": {"cell": {"a": 7.325, "b": 6.651, "c": 15.644, "beta": 107.95}, "sites": [["Li", "4e", 0.1509, 0.0366, 0.4659], ["H", "4e", 0.1264, 0.5809, 0.2027], ["H", "4e", 0.2444, 0.6009, 0.4362], ["H", "4e", 0.3666, 0.1731, 0.0362], ["H", "4e", 0.4538, 0.2237, 0.4696], ["C", "4e", 0.1699, 0.7289, 0.2307], ["C", "4e", 0.1907, 0.7515, 0.3268], ["C", "4e", 0.1989, 0.6917, 0.5817], ["C", "4e", 0.2076, 0.6331, 0.6763], ["O", "4e", 0.0949, 0.6607, 0.048], ["O", "4e", 0.1785, 0.5875, 0.8624], ["O", "4e", 0.2227, 0.5786, 0.3698], ["O", "4e", 0.2999, 0.5951, 0.5437], ["O", "4e", 0.3758, 0.1981, 0.5082], ["I", "4e", 0.3105, 0.1554, 0.2176]], "relaxed_in": "r²SCAN+rVV10", "before_relaxation": {"source": "a measured one from the Crystallography Open Database", "space_group": "P2_1/c", "cell": {"a": 7.565, "b": 6.783, "c": 15.775, "beta": 106}, "sites": [["Li", "4e", 0.1431, 0.0323, 0.4625], ["H", "4e", 0.1251, 0.6021, 0.2051], ["H", "4e", 0.2429, 0.607, 0.4199], ["H", "4e", 0.343, 0.209, 0.027], ["H", "4e", 0.409, 0.204, 0.46], ["C", "4e", 0.1691, 0.723, 0.2298], ["C", "4e", 0.1879, 0.7477, 0.3253], ["C", "4e", 0.1926, 0.6968, 0.5797], ["C", "4e", 0.209, 0.6432, 0.6755], ["O", "4e", 0.0957, 0.6557, 0.0494], ["O", "4e", 0.1724, 0.5963, 0.8592], ["O", "4e", 0.2182, 0.58, 0.3673], ["O", "4e", 0.2786, 0.5952, 0.5387], ["O", "4e", 0.359, 0.1933, 0.4997], ["I", "4e", 0.3159, 0.1366, 0.2156]]}}, "notes_on_the_results": {"notes": ["DFT reaches this structure both by itself and after a learned potential has taken the relaxation's first steps. No distortion of lower symmetry was looked for, except any that an order of spins or orbitals brings, so the crystal may be unstable against one.", "Its volume ends 7% smaller than in the measured structure from which it began. The calculation leaves out thermal and zero-point expansion.", "Through its 4 O, Li shares an edge with 1 Li. That count leaves out C and I.", "The strongest bonds, judged by their lengths, form layers, and the shortest contact between those is H–O at 2.23 Å. Between atoms other than H it is O–O at 3.06 Å.", "The formation energy is relative to bcc Li, H₂ molecules, graphite, O₂ molecules and solid I₂.", "The relaxed crystal is itself among the listed phases, and the Materials Project or the COD lists a sample in its space group.", "No moments survive from a start with parallel spins.", "The band gap is indirect, from Γ to the zone-boundary point k = (0.5, 0, 0). The least direct gap lies at Γ. Here k is in the reciprocal axes of the conventional cell.", "Its band edges weren't searched for again with spin–orbit coupling, so its gap with that may be too wide."]}, "run_times": {"relaxation_and_ground_state": ["The learned potential PET-MAD, first guess at the structure, which DFT may not use (60 atoms): 35 s on 4 vCPUs (AMD EPYC).", "r²SCAN+rVV10 single point, 3 runs (60 atoms): from 6 s (8 k-points) to 16 s (12 k-points, spin-polarised) on 16 vCPUs (AMD EPYC), summing to 36 s.", "r²SCAN+rVV10 relaxation, 4 runs (60 atoms): from 23 s (8 k-points, 8 steps) to 46 s (12 k-points, 14 steps) on 16 vCPUs (AMD EPYC), summing to 2.0 min.", "r²SCAN+rVV10 single point with band energies, 2 runs (60 atoms, 18 k-points): 11 s (bands at 20 k-points) and 26 s (bands at 42 k-points) on 16 vCPUs (AMD EPYC).", "r²SCAN+rVV10+SOC single point with band energies (60 atoms, 8 k-points, bands at 14 k-points): 32 s on 16 vCPUs (AMD EPYC).", "Together these used 62 vCPU-minutes."]}}